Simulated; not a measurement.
{"formula": "CuAu", "space_group": "Pm-3m", "property": "optical response and colour of a metal", "method": {"name": "r²SCAN", "program": "dft", "known_error": "In our tests on 21 metals, its reflectance near 633 nm missed the measured one by 4 percentage points in the median, but by 19 to 28 in copper, TiN and AuAl₂, and in an earlier test by 38 in VN."}, "notes": ["The spectrum is that of independent particles, without local fields or spin–orbit coupling. The free electrons' damping isn't calculated, but taken as 0.1 eV. The transitions between bands are smeared by 0.1 eV, and their lifetimes, which would smooth peaks and dips, are left out.", "A reflectance is a flat surface's at normal incidence, and the colour is that of its mirror reflection in daylight. They and ε are means over polarisations. The film is free-standing and has that mean ε, and the sunlight is AM1.5G. The sphere is far smaller than the wavelength, and a value for a range is a mean over photon energy.", "r²SCAN puts the filled d bands of Cu and Au too high, so any transitions from them begin too low, in a true metal by some tenths of an eV.", "The lowest plasmon is taken as the first energy at which ε₁ rises through zero with an ε₂ under 2, or under 5 if that zero is sharp."], "caution": "The crystal's structure or ground state is in some doubt; see the notes after the results.", "values": {"unscreened_plasma_energy_of_free_electrons_eV": 9.02, "lowest_plasmon_eV": null, "interband_onset_eV": null, "reflectance_percent": {"450 nm": 54, "550 nm": 68, "633 nm": 78, "650 nm": 81}, "permittivity_at_633_nm": {"ε1": -12, "ε2": 6.2}, "interband_ε2": {"0.5 eV": 18, "0.75 eV": 4.1, "1 eV": 1.7, "1.25 eV": 0.89, "1.5 eV": 1.8, "2 eV": 5.4, "3 eV": 5.9, "5 eV": 4.2}, "plasmonic_quality_−ε1/ε2_at_633_nm": 1.9, "colour_CIELAB": {"L*": 86, "a*": 2, "b*": 13, "C*": 13}, "sunlight_absorbed_by_an_opaque_piece_percent": 19, "daylight_through_a_10_nm_film_percent": 45, "absorption_of_a_small_sphere_in_water_um2_per_um3": {"400 to 700 nm": 32, "700 to 1350 nm": 1.2}, "mean_interband_ε2_from_800_to_2500_nm": 3.5}, "structure": {"cell": {"a": 3.073}, "sites": [["Cu", "1a", 0, 0, 0], ["Au", "1b", 0.5, 0.5, 0.5]], "relaxed_in": "r²SCAN", "starting_structure": "a calculated one from the Alexandria database"}, "ground_state": {"method": "r²SCAN", "program": "dft", "energy_above_hull_meV_per_atom": 5, "magnetic_order": "none"}, "notes_on_the_results": {"notes": ["The mean ε₁ first rises through zero at 5.22 eV, but with an ε₂ of 4.2 that is too damped to count as a plasmon. With such a loss a zero counts only if its width is under a fifth of its energy, and this one's width is 4.93 eV. The mean ε has no plasmon up to 24 eV.", "Up to 8 eV, the mean ε₂ of the transitions between bands has a local peak of 7.6 at 3.6 eV. It is already over 1 at 0.3 eV, the lowest energy that is looked at, so no onset is given.", "The absorption of a small sphere of it in water has no strong, clear peak between 0.5 and 5 eV, but rises to 81 μm² per μm³ by 5 eV. The sphere's plasmon needs ε₁ near −3.5 and a small ε₂.", "The remaining notes are on the crystal's structure and ground state.", "The crystal lies 5 meV per atom above another structure of this formula, a measured one (COD 9004223) in space group P4/mmm."]}, "run_times": {"this_property": ["r²SCAN single point with independent-particle optics (2 atoms, 2,048 k-points, 30 bands, k·p interpolation between the k-points): 17 s on 4 vCPUs (Intel Xeon)."]}}